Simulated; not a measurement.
{"formula": "Sr2(VO)3(SeO3)5", "space_group": "Pnma", "property": "an insulator's band gap by Slater's half-occupation idea, a semilocal stand-in for GW", "method": {"name": "the DFT-1/2 method, starting from the crystal as relaxed in r²SCAN+U (U = 1 eV on V)", "program": "VASP 6.6.1", "in_general": "Ferreira, Marques and Teles's method (2008) adds to PBEsol the change in an atom's potential on losing half an electron, cut off to give the widest gap. It is self-consistent, without spin–orbit coupling. Against Tran and Blaha's measured gaps (2017), ours average 0.3 eV too wide for 32 semiconductors (at worst 1.0), and too narrow for five wide-gap oxides (0.5), seven wide-gap halides (1.0), and copper(I) oxide and halides (0.9). Quantum ESPRESSO 7.5's atomic code gives that change in the potential, and VASP the levels. Our own scripts trim the change, add it to the PAW data, choose the shells and radii, and find the band edges."}, "structure": {"cell": {"a": 16.825, "b": 10.676, "c": 9.076}, "sites": [["Sr", "4c", 0.1906, 0.25, 0.1056], ["Sr", "4c", 0.2811, 0.25, 0.6421], ["V", "4c", 0.4781, 0.25, 0.5213], ["V", "8d", 0.1591, 0.5072, 0.4666], ["Se", "4c", 0.0615, 0.25, 0.5993], ["Se", "8d", 0.0476, 0.0193, 0.1816], ["Se", "8d", 0.1844, 0.5205, 0.8189], ["O", "4c", 0.0418, 0.25, 0.7785], ["O", "4c", 0.432, 0.25, 0.366], ["O", "8d", 0.0598, 0.1151, 0.0296], ["O", "8d", 0.086, 0.6028, 0.4551], ["O", "8d", 0.0913, 0.6151, 0.1174], ["O", "8d", 0.1231, 0.0855, 0.2795], ["O", "8d", 0.1311, 0.13, 0.5996], ["O", "8d", 0.2164, 0.5667, 0.646], ["O", "8d", 0.2395, 0.62, 0.9191], ["O", "8d", 0.248, 0.1052, 0.8581]], "relaxed_in": "r²SCAN+U (U = 1 eV on V)", "starting_structure": "a measured one from the Crystallography Open Database"}, "values": {"band_gap_in_PBEsol-1/2_in_eV": null, "excess_of_the_least_direct_gap_over_the_band_gap_in_PBEsol-1/2_in_eV": null}, "notes_on_the_results": {"notes": ["Band gap in PBEsol-1/2, by VASP, on the structure and in the magnetic order that r²SCAN+U gave: not settled, since VASP was stopped at our time limit for one cycle."]}, "run_times": {"this_calculation": ["VASP, PBEsol-1/2 ground state and band-edge search, with the coarser runs that choose the correction, unfinished (112 atoms, 8 k-points, spin-polarised): 10 h on 60 vCPUs (AMD EPYC)."]}}